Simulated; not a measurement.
{"material": "amorphous SiO₂/largely crystalline HfO₂ with an oxide layer of 50% Al and 50% P", "family": "dipole layers between amorphous silica and largely crystalline hafnia", "design": {"dopant": "P", "codopant": "Al", "share": 50}, "added_cations_1e14_per_cm2": {"Al": 3.63, "P": 3.63}, "method": "Learned potentials made this structure. NEP89 quenched the two films, and PET-MAD relaxed them, and then, with every mass set to 25 u, melted the middle of the stack at 5000 K, held it at 3200 K for 4.5 ps, cooled it to 1400 K in 9 ps and then to 100 K, and relaxed it. r²SCAN at 500 eV (PAW, Γ point, dipole correction) then relaxed it for up to 12 steps, towards 0.12 eV/Å. Atoms tagged 0 stayed where the potentials put them, and those tagged 2 moved as one body. The undoped stacks' and crystalline oxides' values were calculated beforehand in the DFT code, with the same PAW files. A threshold shift is the vacuum step of a blank, which is the same stack with a layer of HfO₂, less this stack's. In trials with P alone, no chain of bonds joined the silica to the hafnia in 3 of 16 cells. The shift of such a cell is that of two separate faces with the oxide between them, and not of a bonded gate stack.", "check_against_measurements": "This method missed its check: for six elements, differences between mean shifts were 0.32 V off, where 0.25 was allowed and predicting no change gives 0.44. That supports a large change's direction, and not its size. The other quantities are unchecked. Measured with Al alone, in other stacks: +40 mV for each 10¹⁴/cm² (Suarez-Segovia et al., IEEE Electron Device Letters), and +0.12 V for 0.56 nm of its oxide (Zheng et al., IEEE Transactions on Electron Devices, 2022). No measured shift was compared for P.", "limits": "There is no silicon channel, gate metal or fixed charge, and the layer was put at the interface by hand. The potentials have no explicit long-range electrostatics. PET-MAD's energies favour large dipoles more than r²SCAN's do, so it probably exaggerates differences between layers. The slab's free faces can set its gap. The melt's height is fixed by an assumed volume for each oxide, which the added thickness mostly repeats.", "note": "This is one small glass. Its step scatters from glass to glass by 0.6 to 1.2 V, depending on the layer, so only the mean of many is a prediction. A state's shares are as the DFT code divides it among the atoms, and another division would give other shares.", "zero_of_the_shifts": "The blank only adds HfO₂ to HfO₂, which should shift nothing, yet its vacuum step lies 0.26 ± 0.05 V from that of the stack with no layer, for an unknown cause. So the zero of these shifts is unsure by about that much, and those from the blank were mostly more negative than the measured ones. This layer's mean shift is negative from the blank and positive from the stack with no layer, so the calculation doesn't show which way it moves a threshold.", "threshold_shift_of_all_cells_V": {"mean": -0.025, "standard_error": 0.11, "cells": 124, "mean_from_the_stack_with_no_layer": 0.246}, "r2SCAN": {"vacuum_step_hafnia_less_silica_eV": -3.599, "slab_gap_eV": 2.331, "highest_filled_state_shares": {"Si": 0.02, "O": 0.96, "Hf": 0.0, "P": 0.0, "Al": 0.01}, "lowest_empty_state_shares": {"Si": 0.0, "O": 0.39, "Hf": 0.61, "P": 0.0, "Al": 0.0}, "threshold_shift_V": 1.516, "largest_force_left_eV_per_angstrom": 0.658, "dopants": {"Al": {"effective_coordination_number": 4.08, "oxygen_bond_angstrom": 1.768, "share_of_its_oxygens_on_Si": 0.6, "share_of_its_oxygens_on_Hf": 0.13}, "P": {"effective_coordination_number": 3.95, "oxygen_bond_angstrom": 1.539, "share_of_its_oxygens_on_Si": 0.19, "share_of_its_oxygens_on_Hf": 0.44}}, "Si_O_Si_bridges": 41, "oxygens_on_one_Si": 13, "O_O_bonds": 0}, "structure_from_the_learned_potentials": {"cell_angstrom": [10.5, 10.5, 29.0], "elements": "Si Si Si O O Si O Si O O O O O Si O Si O Si O O O Si O O Si O O O O O Si Si Si O Si Si O Si O O O O Si O Si O O O O O Si Si O O O Si Si O O O Si O O Si O O O O O O O O Hf O O O Hf O O O O O O O O O O O Hf Hf O O O O Hf O Hf Hf Hf Hf Hf O O O O Hf O Hf O Hf Hf O O O O Hf O O Hf O Hf Hf Hf O O Hf Hf O Hf Hf O O O O Hf O O O O O O O O O O O P O O Al P O O Al O O O O Al Al O O O O O P O P", "tags": "100000100111101010100010000011111100110000011010001111111110111101101000122212212212222111111221112121211212122211211122211221112212212111221221111111111111111111111111", "positions_angstrom": [[4.704, 4.932, 13.579], [4.351, 6.326, 8.64], [2.448, 8.462, 7.791], [2.838, 4.144, 5.951], [7.627, 9.33, 5.093], [5.653, 1.527, 7.54], [5.24, 0.654, 8.81], [7.677, 0.293, 5.787], [6.146, 0.677, 6.221], [9.939, 2.931, 12.848], [5.675, 8.256, 15.826], [4.038, 6.202, 10.202], [4.516, 8.334, 13.114], [7.079, 5.138, 5.893], [7.521, 7.13, 14.254], [1.261, 4.443, 6.201], [1.952, 4.621, 10.322], [0.442, 7.311, 6.141], [4.662, 9.036, 10.418], [1.574, 8.473, 6.407], [0.241, 3.421, 5.399], [9.214, 2.897, 5.716], [8.558, 5.882, 12.11], [8.537, 1.519, 5.057], [8.112, 7.9, 5.723], [5.745, 7.101, 8.481], [7.882, 7.853, 7.344], [10.353, 6.924, 7.592], [9.796, 4.202, 9.962], [8.789, 10.433, 11.823], [10.493, 7.754, 9.066], [9.559, 10.326, 10.432], [7.217, 6.572, 12.759], [0.225, 6.395, 9.891], [7.291, 6.694, 8.333], [4.309, 4.074, 6.629], [6.624, 7.713, 11.765], [7.245, 8.373, 15.29], [3.362, 9.729, 8.139], [4.557, 2.524, 6.942], [8.149, 4.062, 5.332], [8.451, 0.153, 7.205], [8.473, 1.536, 8.074], [9.452, 8.904, 9.541], [4.106, 10.258, 9.5], [7.405, 5.312, 7.485], [1.434, 8.472, 9.035], [3.285, 7.091, 7.705], [7.002, 2.208, 8.143], [9.685, 7.836, 5.289], [5.419, 8.853, 11.883], [8.588, 5.032, 10.71], [7.94, 6.161, 9.711], [3.615, 4.739, 12.375], [7.82, 3.648, 11.256], [8.451, 2.728, 12.402], [1.953, 0.492, 11.387], [8.94, 1.057, 9.523], [7.51, 1.846, 13.259], [4.376, 4.826, 8.064], [2.923, 5.598, 11.2], [1.906, 1.65, 12.482], [3.166, 0.751, 10.348], [0.651, 4.892, 9.38], [0.984, 4.418, 7.82], [0.585, 0.338, 10.562], [6.034, 10.276, 12.205], [9.368, 2.627, 7.314], [7.606, 9.727, 14.538], [7.318, 6.586, 5.159], [1.026, 5.926, 5.563], [5.529, 4.662, 5.704], [1.05, 9.944, 19.796], [3.781, 6.378, 22.121], [6.269, 1.132, 23.88], [3.782, 9.878, 22.123], [6.141, 2.706, 19.683], [6.311, 6.378, 21.923], [1.064, 6.374, 21.944], [7.961, 3.214, 18.833], [6.268, 4.63, 23.877], [3.469, 1.124, 23.941], [5.104, 1.072, 20.375], [8.708, 8.126, 23.943], [1.023, 4.625, 23.9], [6.268, 8.135, 23.873], [9.038, 2.871, 22.129], [8.179, 8.152, 16.643], [6.109, 9.88, 19.796], [3.992, 8.146, 17.822], [5.019, 8.13, 20.232], [10.382, 4.673, 20.224], [8.008, 6.034, 18.794], [6.31, 9.885, 21.919], [2.32, 6.375, 23.524], [1.693, 0.71, 16.949], [1.245, 6.281, 19.804], [9.385, 4.598, 18.325], [10.156, 1.123, 22.423], [9.165, 1.319, 18.517], [7.561, 9.876, 23.508], [2.774, 6.654, 18.584], [1.065, 9.876, 21.943], [0.645, 0.871, 14.674], [2.528, 9.267, 18.704], [2.32, 2.874, 23.523], [10.459, 6.456, 18.265], [10.153, 4.623, 22.426], [7.512, 8.381, 19.598], [7.561, 6.376, 23.51], [2.32, 9.875, 23.524], [9.038, 9.874, 22.127], [2.07, 4.375, 17.11], [2.477, 4.486, 19.857], [6.313, 2.874, 21.921], [1.289, 2.885, 19.912], [4.412, 2.744, 18.62], [7.35, 0.854, 19.238], [7.561, 2.872, 23.51], [3.468, 8.125, 23.94], [4.9, 4.628, 22.404], [3.832, 4.81, 18.224], [6.344, 6.541, 19.759], [1.065, 2.87, 21.941], [3.784, 2.877, 22.125], [9.045, 7.958, 18.333], [3.518, 1.004, 17.849], [5.427, 4.658, 20.098], [4.898, 8.129, 22.402], [4.901, 1.128, 22.403], [4.929, 10.016, 18.099], [1.024, 8.127, 23.901], [8.707, 4.622, 23.941], [1.715, 8.102, 13.835], [10.154, 8.126, 22.426], [0.022, 2.839, 18.398], [10.319, 1.186, 20.31], [0.248, 8.066, 20.302], [1.025, 1.127, 23.901], [8.711, 1.122, 23.942], [2.315, 1.234, 19.542], [9.038, 6.375, 22.131], [3.467, 4.627, 23.939], [4.845, 4.291, 16.622], [6.128, 5.361, 12.929], [0.065, 8.275, 11.905], [0.496, 0.282, 16.054], [1.135, 6.16, 15.626], [10.088, 4.456, 16.45], [4.377, 7.735, 14.707], [5.183, 2.999, 15.807], [6.534, 2.505, 16.141], [9.682, 0.849, 16.642], [1.458, 7.868, 15.477], [3.129, 8.147, 16.032], [2.293, 9.471, 11.953], [4.904, 3.458, 14.325], [1.313, 3.732, 14.779], [7.51, 0.095, 13.02], [0.879, 2.348, 13.675], [9.87, 9.824, 18.666], [4.08, 1.914, 16.144], [2.197, 6.926, 11.783], [4.178, 6.022, 14.617], [0.464, 9.224, 16.073], [1.465, 8.203, 12.332], [5.182, 6.476, 18.147], [1.054, 4.668, 15.962]]}, "structure_after_r2SCAN": {"cell_angstrom": [10.5, 10.5, 29.0], "elements": "Si Si Si O O Si O Si O O O O O Si O Si O Si O O O Si O O Si O O O O O Si Si Si O Si Si O Si O O O O Si O Si O O O O O Si Si O O O Si Si O O O Si O O Si O O O O O O O O Hf O O O Hf O O O O O O O O O O O Hf Hf O O O O Hf O Hf Hf Hf Hf Hf O O O O Hf O Hf O Hf Hf O O O O Hf O O Hf O Hf Hf Hf O O Hf Hf O Hf Hf O O O O Hf O O O O O O O O O O O P O O Al P O O Al O O O O Al Al O O O O O P O P", "tags": "100000100111101010100010000011111100110000011010001111111110111101101000122212212212222111111221112121211212122211211122211221112212212111221221111111111111111111111111", "positions_angstrom": [[4.649, 4.805, 13.516], [4.351, 6.326, 8.64], [2.448, 8.462, 7.791], [2.838, 4.144, 5.951], [7.627, 9.33, 5.093], [5.653, 1.527, 7.54], [5.264, 0.645, 8.818], [7.677, 0.293, 5.787], [6.146, 0.677, 6.221], [9.817, 2.848, 12.616], [5.227, 8.228, 15.647], [4.024, 6.146, 10.203], [4.565, 8.237, 12.969], [7.079, 5.138, 5.893], [7.274, 7.114, 14.197], [1.261, 4.443, 6.201], [1.921, 4.522, 10.304], [0.442, 7.311, 6.141], [4.62, 8.913, 10.289], [1.574, 8.473, 6.407], [0.241, 3.421, 5.399], [9.214, 2.897, 5.716], [8.494, 5.795, 12.124], [8.537, 1.519, 5.057], [8.112, 7.9, 5.723], [5.745, 7.101, 8.481], [7.882, 7.853, 7.344], [10.353, 6.924, 7.592], [9.77, 4.203, 9.953], [8.791, 10.37, 11.844], [10.504, 7.724, 9.051], [9.52, 10.306, 10.425], [7.114, 6.482, 12.705], [0.278, 6.385, 9.898], [7.291, 6.694, 8.333], [4.309, 4.074, 6.629], [6.6, 7.584, 11.632], [6.81, 8.375, 15.136], [3.362, 9.729, 8.139], [4.557, 2.524, 6.942], [8.149, 4.062, 5.332], [8.451, 0.153, 7.205], [8.473, 1.536, 8.074], [9.466, 8.834, 9.635], [4.134, 10.225, 9.467], [7.405, 5.312, 7.485], [1.423, 8.476, 9.029], [3.285, 7.091, 7.705], [7.002, 2.208, 8.143], [9.685, 7.836, 5.289], [5.419, 8.742, 11.72], [8.545, 5.016, 10.677], [7.98, 6.187, 9.698], [3.611, 4.525, 12.286], [7.697, 3.634, 11.108], [8.312, 2.677, 12.225], [1.939, 0.409, 11.324], [8.897, 1.042, 9.542], [7.376, 1.818, 13.117], [4.376, 4.826, 8.064], [2.93, 5.459, 11.156], [1.894, 1.55, 12.437], [3.181, 0.681, 10.346], [0.634, 4.867, 9.366], [0.984, 4.418, 7.82], [0.556, 0.287, 10.533], [6.015, 10.197, 11.939], [9.368, 2.627, 7.314], [7.22, 9.74, 14.432], [7.318, 6.586, 5.159], [1.026, 5.926, 5.563], [5.529, 4.662, 5.704], [0.706, 9.926, 19.479], [3.441, 6.345, 21.79], [5.928, 1.098, 23.549], [3.441, 9.844, 21.791], [5.738, 2.63, 19.01], [5.97, 6.345, 21.592], [0.723, 6.341, 21.613], [7.713, 3.182, 18.528], [5.927, 4.596, 23.546], [3.128, 1.091, 23.61], [4.797, 1.064, 20.008], [8.368, 8.092, 23.612], [0.682, 4.591, 23.569], [5.928, 8.101, 23.542], [8.697, 2.838, 21.797], [7.704, 8.21, 16.525], [5.833, 9.863, 19.486], [3.78, 8.119, 17.624], [4.71, 8.107, 19.901], [10.018, 4.621, 19.908], [7.706, 5.993, 18.507], [5.97, 9.852, 21.588], [1.98, 6.342, 23.192], [1.245, 0.629, 16.787], [0.868, 6.261, 19.51], [9.073, 4.563, 17.999], [9.815, 1.089, 22.092], [8.847, 1.301, 18.176], [7.221, 9.843, 23.177], [2.517, 6.722, 18.578], [0.724, 9.843, 21.611], [0.392, 0.817, 14.429], [2.273, 9.353, 18.44], [1.979, 2.84, 23.192], [10.145, 6.449, 17.926], [9.812, 4.589, 22.095], [7.212, 8.322, 19.395], [7.22, 6.342, 23.179], [1.979, 9.842, 23.193], [8.697, 9.84, 21.795], [1.624, 4.579, 16.896], [2.078, 4.495, 19.656], [5.972, 2.841, 21.589], [0.96, 2.853, 19.591], [3.759, 2.733, 18.397], [7.04, 0.814, 18.866], [7.22, 2.839, 23.178], [3.128, 8.092, 23.608], [4.559, 4.594, 22.073], [3.399, 4.854, 18.066], [6.036, 6.476, 19.45], [0.725, 2.836, 21.61], [3.443, 2.843, 21.793], [8.714, 7.931, 18.099], [3.093, 0.87, 17.686], [5.099, 4.575, 19.721], [4.558, 8.096, 22.071], [4.56, 1.094, 22.072], [4.653, 10.016, 17.814], [0.684, 8.093, 23.569], [8.366, 4.589, 23.61], [2.149, 8.074, 13.847], [9.813, 8.092, 22.094], [-0.258, 2.804, 18.044], [9.958, 1.17, 19.985], [-0.137, 8.041, 19.987], [0.684, 1.094, 23.569], [8.37, 1.088, 23.611], [1.944, 1.153, 19.397], [8.698, 6.341, 21.8], [3.127, 4.593, 23.607], [4.322, 4.282, 16.45], [6.078, 5.228, 12.898], [0.11, 8.092, 12.414], [0.139, 0.211, 15.776], [0.69, 6.116, 15.136], [9.71, 4.425, 16.091], [3.922, 7.659, 14.464], [4.729, 2.926, 15.851], [5.913, 2.469, 16.743], [9.294, 0.77, 16.292], [1.146, 7.785, 15.242], [2.709, 7.848, 16.062], [2.241, 9.333, 11.796], [4.928, 3.331, 14.347], [1.091, 3.652, 14.596], [7.39, 0.055, 12.892], [0.732, 2.278, 13.467], [9.551, 9.799, 18.347], [3.642, 1.824, 15.928], [2.192, 6.77, 11.812], [4.007, 5.919, 14.448], [0.122, 9.154, 15.719], [1.564, 8.07, 12.38], [4.882, 6.407, 17.862], [0.682, 4.675, 15.649]]}, "run_times": ["melt and quench of 2 cells with the learned potential PET-MAD, 64 runs (168 atoms): 2,604 to 7,128 s each on 4 vCPUs (AMD EPYC, Intel Xeon).", "r²SCAN relaxation, 127 runs (168 atoms): 114 to 1,436 s each on 16 vCPUs (AMD EPYC, Intel Xeon).", "HSE06 single point, 4 runs (168 atoms): 409 to 771 s each on 16 vCPUs (AMD EPYC, Intel Xeon)."]}